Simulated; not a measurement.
{"step": "SiFI2* → SiFI* + I*", "face": "tetragonal MoSi₂(110)", "about": "Part of a network of reactions for the thermal atomic layer deposition of MoSi2 on itself. The slab was cut from the crystal at rev-vdW-DF2's lattice (a = 3.215, c = 7.867 Å), and is 6.8 Å thick, with its lowest 50% of atoms held and Mo and Si outermost. In rev-vdW-DF2 its surface energy is 8% above that of the lowest face that was tried, (112), at chemical potentials midway between those of the film's equilibria with its two neighbouring solids. In rev-vdW-DF2's tests of this slab with Cl, CO and an adatom, a finer k-mesh than the energies' moved an energy of adsorption by up to 0.005 eV (0.2%), a wider cell (where the site was the same) by 0.007 eV (0.3%), and more held layers by 0.04 eV (2.1%), where the percentages are of those energies' mean size. The film is taken to be this form of the crystal, though it may grow in another, or be amorphous.", "method": "Plane-wave PAW DFT in our DFT code. rev-vdW-DF2 made the structures and vibrations, from starts that learned potentials proposed, and r²SCAN+rVV10, optB88-vdW and RPBE are single points on those structures. optB88-vdW is close kin to rev-vdW-DF2, so their agreement shows little, and RPBE has no dispersion, so it binds large fragments too weakly. A star marks what is adsorbed. Each fragment is alone in its cell on a clean face, where a film that grows is crowded and rough. Energies are electronic, with no zero-point energy unless they say so. The slab is Mo28Si56, with its lowest 42 atoms held, in a cell of 1.25 nm² by 22.5 Å, with a dipole correction. Its k-mesh is 2×2 shifted for structures and 3×3 for energies, which are extrapolated from a Gaussian smearing of 0.2 eV. Each energy had a search for lower electronic states. rev-vdW-DF2's also tested for a magnet, and the other methods have spin only where it found one. Wavenumbers are with the slab held still, so by the reduced mass the stretch of a bond to one of its atoms is too low, by up to about half where that atom is much the lighter. Reactants and products are each at their lowest found, and apart, from runs that aren't among those timed here. Atoms count as bonded within 1.22 times the sum of their covalent radii plus 0.1 Å, and hollows of different stacking aren't told apart.", "search": "The learned potential PET-MAD began 18 scans and 40 guesses with the bonds half made, and refined the lowest, which it also tried at 24 other places. Another learned potential climbed from 32 copies of the lowest tops. DFT tried 3 of the lowest paths, and a lower one may exist. Moves between sites and conformers are taken to be faster than the step. One calculator jumped between all these structures, which is the likely cause of any warning on its trajectory's energy.", "known_errors": ["Against 15 barriers of small molecules on Ru, Rh, Ir and NiAl, derived from measurements (three are those of functionals that match molecular beams, one of them RPBE), the mean absolute error was 0.41 eV (46% of the mean size) in rev-vdW-DF2, 0.50 (55%) in r²SCAN+rVV10, 0.35 (39%) in optB88-vdW and 0.16 (18%) in RPBE. On average rev-vdW-DF2 put the 7 from the gas 0.56 eV (77%) too low, the 5 splittings on the surface 0.29 eV (31%) too low and the 3 recombinations 0.28 eV (22%) too high. In rev-vdW-DF2, 29 differences between them of over 0.2 eV (0.87 on average) were 58% off, and 86% had the right sign. So rev-vdW-DF2 missed our pass mark (0.2 eV and 25%, with differences under 50% off and 85% right in sign). RPBE met it. Trends between faces are barely tested. No measured case had a halogen, a precursor or a large ligand, or was on Mo or a silicide.", "A random 162 steps were searched again on PET-MAD alone, about three times as hard and from another seed. In rev-vdW-DF2 its top was over 0.1 eV lower (about 14% of a typical barrier) in 24, and that much higher in 11. Only 10 of the lower ones were converged saddles that lead to the products, and those were at most 0.5 eV lower.", "As a test of the program alone, VASP made r²SCAN+rVV10 single points on the same structures for 1099 steps of smaller fragments without spin. Its barriers differed from our DFT code's by a mean 0.004 eV (0.6% of their mean size), and by at most 0.03."], "outcome": "The top is a saddle that was converged on DFT's forces, with a negative curvature along its mode. DFT relaxations from its two sides gave the structures before and after it. Those could stop at 0.05 eV/Å, so either may be a shelf and no true minimum.", "top_above_the_reactants_eV": {"rev-vdW-DF2": 0.15, "r²SCAN+rVV10": 0.18, "optB88-vdW": 0.13, "RPBE": 0.15, "range": "0.05 eV, 33% of their mean size (0.05 eV without RPBE)"}, "reaction_energy_eV": {"rev-vdW-DF2": 0.25, "r²SCAN+rVV10": 0.24, "optB88-vdW": 0.21, "RPBE": 0.15, "range": "0.10 eV, 47% of their mean size (0.04 eV without RPBE)", "signs": "agree"}, "rates": {"about": "By transition-state theory, at kT/h over the highest in free energy of the top and the two sides, with no tunnelling, diffusion or count of equivalent paths. Where two fragments meet, a constant is per site, and is to be multiplied by both coverages. The adsorbate's atoms vibrate harmonically on a rigid slab, with imaginary modes and those under 50 cm⁻¹ raised to that, which understates the entropy of what is loosely bound.", "°C": [200, 300, 400], "forward": {"rev-vdW-DF2_zero_point_change_to_the_top_eV": 0.0, "rev-vdW-DF2_prefactor_over_the_top_at_300_°C_per_s": "3.1e+12", "log10_rate_constant_per_s": {"rev-vdW-DF2": [10.7, 11.2, 11.4], "r²SCAN+rVV10": [10.6, 10.9, 11.2], "optB88-vdW": [11.1, 11.4, 11.5], "RPBE": [10.9, 11.2, 11.4], "range": [0.5, 0.5, 0.3], "range_without_RPBE": [0.5, 0.5, 0.3]}}, "backward": {"rev-vdW-DF2_zero_point_change_to_the_top_eV": 0.0, "rev-vdW-DF2_prefactor_over_the_top_at_300_°C_per_s": "1.3e+12", "log10_rate_constant_per_s": {"rev-vdW-DF2": [13.0, 13.0, 12.9], "r²SCAN+rVV10": [12.7, 12.6, 12.6], "optB88-vdW": [13.0, 12.8, 12.7], "RPBE": [12.1, 12.1, 12.1], "range": [0.9, 0.9, 0.8], "range_without_RPBE": [0.3, 0.4, 0.3]}}}, "in_rev-vdW-DF2": {"apart": {"SiFI2*": "Si to 1 Mo and 1 Si; I to 1 Mo (×2)", "SiFI*": "Si to 1 Mo and 1 Si; I to 1 Mo", "I*": "I to 1 Mo"}, "along_the_path": {"before": {"eV_against_the_top_on_the_structures_mesh": -0.12, "parting_Si2–I3_Å": 2.82, "bonded": "Si to 1 Mo and 1 Si; I to 1 Mo (×2)"}, "top": {"eV_against_the_top_on_the_structures_mesh": 0.0, "parting_Si2–I3_Å": 3.8, "bonded": "Si to 1 Mo and 1 Si; I to 1 Mo (×2)"}, "after": {"eV_against_the_top_on_the_structures_mesh": -0.07, "parting_Si2–I3_Å": 4.9, "bonded": "Si to 1 Mo and 2 Si; I to 1 Mo (×2)"}}, "at_the_top": {"bonds_to_the_slab_Å": {"Si2–Mo(s)": [2.39], "Si2–Si(s)": [2.88], "I3–Mo(s)": [2.79], "I4–Mo(s)": [2.88]}, "own_bonds_Å": {"F1–Si2": 1.61, "Si2–I4": 2.7}, "bader_charge_e": -0.54, "bader_charges_e": {"F1": -0.86, "Si2": 1.06, "I3": -0.42, "I4": -0.32}, "work_function_eV": {"clean": 4.45, "with_it": 4.93}, "d_band_centre_of_the_bonded_atoms_when_clean_eV": -0.11, "largest_move_of_a_slab_atom_Å": 0.11, "wavenumbers_cm-1": "33i 33 36 53 69 102 116 148 163 184 286 829", "structure_Å": "F1 0.00 0.00 3.64; Si2 -0.58 0.25 2.15; I3 -2.70 3.35 2.72; I4 -3.05 -0.71 2.69; Si(s) -1.38 -1.42 -0.05; Mo(s) 0.24 0.64 -0.06; Mo(s) -3.10 3.61 -0.04; Mo(s) -3.93 -0.81 -0.05"}}, "notes": ["In rev-vdW-DF2, r²SCAN+rVV10, optB88-vdW the top lies below the reactants or the products, so the barrier is only the rise to the higher of those."], "run_times": ["a search for a fragment's poses with the learned potential PET-MAD (88 atoms): 421 s on 16 vCPUs (AMD EPYC).", "a search for a step's saddles with the learned potential PET-MAD (88 atoms): 1,342 s on 16 vCPUs (Intel Xeon).", "rev-vdW-DF2 search for a saddle and its ends in our DFT code, with the learned potential PET-MAD choosing the steps, 2 runs (88 atoms): 621 to 1,071 s each on 16 vCPUs (Intel Xeon).", "rev-vdW-DF2 relaxation of a slab in our DFT code (84 atoms): 23 s on 16 vCPUs (AMD EPYC).", "rev-vdW-DF2 single point on a slab in our DFT code, with a search for lower electronic states, 3 runs (84 to 88 atoms): 35 to 324 s each on 16 vCPUs (AMD EPYC, Intel Xeon).", "r²SCAN+rVV10 single point on a slab in our DFT code, with a search for lower electronic states, 2 runs (84 to 88 atoms): 87 to 251 s each on 16 vCPUs (AMD EPYC, Intel Xeon).", "optB88-vdW single point on a slab in our DFT code, with a search for lower electronic states, 2 runs (84 to 88 atoms): 34 to 63 s each on 16 vCPUs (AMD EPYC, Intel Xeon).", "RPBE single point on a slab in our DFT code, with a search for lower electronic states, 2 runs (84 to 88 atoms): 35 to 101 s each on 16 vCPUs (AMD EPYC, Intel Xeon).", "searches for saddles and their ends with a learned potential, and not DFT (88 atoms): 19 s on one shared H100.", "rev-vdW-DF2 force constants of an adsorbate by finite differences in our DFT code (88 atoms): 620 s on 16 vCPUs (Intel Xeon)."]}